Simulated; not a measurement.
{"formula": "Ag5SbS4Br2", "space_group": "Amm2", "property": "band gap", "method": {"name": "HSE06, without phonons or spin–orbit coupling, but for the values that name the coupling", "program": "dft", "known_error": "In our tests on 80 compounds of Cu or Ag, HSE06 missed the measured gap by 0.35 eV on average, and was usually too narrow."}, "notes": ["HSE06's band edges were sought on its k-mesh, at points where the ground state's bands lie at or near their edges, and where its own levels pointed to a narrower gap. So a place that symmetry doesn't fix is usually taken from those bands, and is only rough.", "The change that spin–orbit coupling makes to the gap is from HSE06 made self-consistent with it.", "Coordinates of k are in the reciprocal axes of the conventional cell."], "structure": {"cell": {"a": 7.771, "b": 11.672, "c": 6.377}, "sites": [["Ag", "2a", 0, 0, 0], ["Ag", "8f", 0.2784, 0.1928, 0.435], ["Sb", "2b", 0.5, 0, 0.028], ["S", "4c", 0.2533, 0, 0.2478], ["S", "4e", 0.5, 0.1649, 0.8086], ["Br", "4d", 0, 0.1685, 0.6975]], "relaxed_in": "r²SCAN", "starting_structure": "a calculated one, made by putting other elements into a structure from the Materials Project or the Crystallography Open Database and relaxing it with the learned potential PET-OMat"}, "values": {"band_gap_eV": 1.66, "gap_type": "indirect, but nearly direct", "valence_top_at": "near k = (0, 1, 0.17)", "conduction_bottom_at": "Γ", "least_direct_gap_eV": 1.68, "least_direct_gap_at": "Γ", "band_gap_with_spin_orbit_eV": 1.64, "least_direct_gap_with_spin_orbit_eV": 1.66}, "ground_state": {"method": "r²SCAN", "program": "dft", "energy_above_hull_meV_per_atom": 7, "band_gap_eV": 0.97, "band_gap_with_spin_orbit_eV": 0.96, "magnetic_order": "none"}, "run_times": {"this_property": ["HSE06 single point with band energies, 2 runs (12 atoms): 17 s (3×3×3 k-mesh, bands at 1 k-point) and 56 s (90 k-points, bands at 7 k-points) on 16 vCPUs (Intel Xeon).", "HSE06+SOC single point with band energies (12 atoms, 3×3×3 k-mesh, bands at 1 k-point): 89 s on 32 vCPUs (Intel Xeon).", "Together these used 67 vCPU-minutes."]}}